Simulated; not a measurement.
{"formula": "CaB12H12", "space_group": "C2/c", "property": "relaxed structure and formation energy", "method": {"name": "r²SCAN", "program": "dft", "known_error": "On compounds other than oxides and halides in our tests, it missed measured formation enthalpies by 0.06 eV per atom and volumes by 1.6% on average. Its competing phases and elements may have used any of our builds. Put on one zero, their energies agreed within 0.13 meV per atom in nine of ten, but about one magnetic run in fifty ended in another state."}, "notes": ["The hull is built from a list of measured and predicted phases of these elements, in the same method. Most of those were relaxed by a learned potential and then loosely by DFT, which in a few left the potential's cell as it was.", "The formation energy leaves out zero-point energy, which matters with so much hydrogen.", "A label such as B1 counts that element's sites, in the structure's order.", "The formation energy is relative to fcc Ca, α-rhombohedral B and H₂ molecules.", "Our list of phases has no other structure of this formula, so none was compared.", "The gap in r²SCAN is typically 20 to 30% too narrow, by our tests."], "caution": "Some of these results are doubtful; see the notes after them.", "values": {"formation_energy_eV_per_atom": -0.361, "energy_above_hull_meV_per_atom": 0, "cohesive_energy_eV_per_atom": 4.54, "band_gap_eV": 5.53, "gap_is_direct": false, "least_direct_gap_eV": 5.56, "density_g_per_cm3": 1.31, "volume_Å3_per_atom": 9.24, "magnetic_order": "none", "dimensions_of_bonding": 3, "is_polar": false, "nearest_neighbours_Å": {"B–H": 1.19, "Ca–H": 2.33}, "neighbours": {"Ca": "10 H at 2.33 to 2.75 Å", "B1, B2, B3, B4, B5 and B6": "1 H at 1.19 to 1.20 Å and 5 B at 1.76 to 1.79 Å", "H1, H2, H4 and H5": "1 B at 1.19 to 1.20 Å and 1 Ca at 2.33 to 2.55 Å", "H3": "1 B at 1.20 Å and 1 Ca at 2.75 Å", "H6": "1 B at 1.19 Å"}, "shortest_distances_of_other_pairs_Å": {"Ca–B": 2.81}, "lowest_mixture_of_other_formulas": [{"formula": "B14H16", "space_group": "C2/c", "share_of_atoms": 0.654, "formation_energy_eV_per_atom": -0.108, "structure_is_by_analogy": true}, {"formula": "Ca(BH4)2", "space_group": "Fddd", "share_of_atoms": 0.18, "formation_energy_eV_per_atom": -0.404, "structure_is_from": "the Materials Project"}, {"formula": "CaB6", "space_group": "Pm-3m", "share_of_atoms": 0.166, "formation_energy_eV_per_atom": -0.477, "structure_is_from": "the Materials Project"}], "energy_above_that_mixture_meV_per_atom": -138}, "measured": ["Measured at 293 K: a = 7.242 Å, b = 11.971 Å, c = 10.744 Å and β = 90.18° (Stavila et al., Journal of Solid State Chemistry, 2010; COD 1563588). The relaxed volume is 0.8% smaller. In the measured cell, the relaxed fractional coordinates put every atom but H within 0.30 Å of its measured place, and every H within 0.50 Å. A measured place of H is often rough, above all where it was found with X-rays, which hardly see H and put it too near the atom that it is bonded to.", "Measured: volume 9.31 Å³/atom (293 K, diffraction)."], "structure": {"cell": {"a": 6.922, "b": 12.485, "c": 10.693, "beta": 89.4}, "sites": [["Ca", "4e", 0, 0.1703, 0.25], ["B", "8f", 0.0371, 0.163, 0.5934], ["B", "8f", 0.083, 0.0486, 0.6868], ["B", "8f", 0.0837, 0.2783, 0.6863], ["B", "8f", 0.1586, 0.0917, 0.8378], ["B", "8f", 0.1558, 0.2336, 0.8361], ["B", "8f", 0.2307, 0.1629, 0.7005], ["H", "8f", 0.0679, 0.1628, 0.4833], ["H", "8f", 0.148, 0.0309, 0.1388], ["H", "8f", 0.1448, 0.3599, 0.6427], ["H", "8f", 0.1055, 0.3378, 0.3375], ["H", "8f", 0.2347, 0.2155, 0.1012], ["H", "8f", 0.2297, 0.4575, 0.1013]], "relaxed_in": "r²SCAN", "before_relaxation": {"source": "a measured one from the Crystallography Open Database", "space_group": "C2/c", "cell": {"a": 7.242, "b": 11.971, "c": 10.744, "beta": 90.18}, "sites": [["Ca", "4e", 0, 0.1679, 0.25], ["B", "8f", 0.0032, 0.1755, 0.5884], ["B", "8f", 0.0677, 0.052, 0.6784], ["B", "8f", 0.0677, 0.2989, 0.6784], ["B", "8f", 0.1721, 0.0992, 0.8242], ["B", "8f", 0.1721, 0.2518, 0.8242], ["B", "8f", 0.2159, 0.1755, 0.6801], ["H", "8f", 0.0055, 0.1755, 0.4714], ["H", "8f", 0.1167, 0.0372, 0.1267], ["H", "8f", 0.1167, 0.3882, 0.6267], ["H", "8f", 0.1279, 0.3245, 0.3705], ["H", "8f", 0.2034, 0.193, 0.1221], ["H", "8f", 0.2034, 0.456, 0.1221]]}}, "notes_on_the_results": {"notes": ["DFT reaches this structure both by itself and after a learned potential has taken the relaxation's first steps. No distortion of lower symmetry was looked for, except any that an order of spins or orbitals brings, so the crystal may be unstable against one.", "In a separate calculation of its elastic constants at 0 K, a strain lowered the structure's energy, so it came out mechanically unstable. These values are for it undistorted.", "The relaxed crystal is itself among the listed phases, one from the Materials Project, and the Materials Project or the COD lists a sample in its space group.", "No moments survive from a start with parallel spins.", "The band gap is indirect, from a point near k = (0.17, 0, 0.06) to Γ. At their nearest, the two edges' k-points lie 0.16 Å⁻¹ apart. The least direct gap lies at Γ. Here k is in the reciprocal axes of the conventional cell."]}, "run_times": {"relaxation_and_ground_state": ["The learned potential PET-MAD, first guess at the structure, which DFT may not use (50 atoms): 26 s on 4 vCPUs (AMD EPYC).", "r²SCAN single point, 2 runs (50 atoms, 24 k-points, spin-polarised): 10 to 12 s each on 16 vCPUs (AMD EPYC).", "r²SCAN relaxation, 4 runs (50 atoms): from 10 s (18 k-points, 4 steps) to 17 s (24 k-points, 7 steps) on 16 vCPUs (AMD EPYC), summing to 54 s.", "r²SCAN single point with band energies, 2 runs (50 atoms, 24 k-points): 13 s (bands at 20 k-points) and 17 s (bands at 54 k-points) on 16 vCPUs (AMD EPYC).", "Together these used 30 vCPU-minutes."]}}